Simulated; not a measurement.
{"material": "amorphous Fe₇₁Zr₁₄Co₉Si₆", "nominal_atomic_percent": {"Co": 9.0, "Fe": 71.0, "Si": 6.0, "Zr": 14.0}, "how_its_cells_were_made": "The learned potential PET-OMat-S 1.0 cooled 4 melts of about 100 atoms (starting temperature 1700 to 1900 K) at 19 to 60 K/ps, with its pressure corrected to DFT's, to 45% of their starting temperature, and then to 300 K in a few ps. VASP, in r²SCAN at one k-point, with collinear spin from a ferromagnetic start, then relaxed each glass's atoms and volume at 0 K. So fast a quench leaves more disorder than a real glass has, and the composition may really crystallise or unmix.", "cell": "Number 1 of 4. One cell's values scatter about the glass's.", "atoms_in_the_cell": {"Co": 8, "Fe": 69, "Si": 6, "Zr": 14}, "structure": {"method": "A learned potential's quench, relaxed in r²SCAN by VASP.", "cubic_cell_side_angstrom": 10.9, "positions_angstrom": {"Co": [[10.83, 5.91, 8.69], [8.52, 3.46, 0.28], [9.91, 7.8, 9.33], [1.03, 5.8, 6.17], [3.09, 7.33, 6.82], [10.44, 3.56, 9.46], [4.25, 2.45, 10.39], [2.02, 1.07, 4.14]], "Fe": [[4.3, 9.0, 1.33], [1.97, 7.23, 8.98], [4.36, 8.03, 9.3], [6.45, 9.4, 0.06], [4.71, 10.31, 9.51], [2.61, 6.64, 4.55], [5.65, 6.81, 0.21], [5.88, 3.36, 8.7], [5.74, 5.26, 2.27], [5.18, 1.04, 7.94], [2.08, 10.51, 2.04], [1.79, 8.16, 2.32], [1.55, 5.1, 10.55], [0.77, 8.11, 7.09], [10.8, 9.55, 3.19], [3.52, 2.82, 8.18], [9.59, 9.6, 7.88], [9.36, 0.64, 6.57], [4.21, 0.2, 3.02], [5.21, 9.43, 6.93], [1.78, 4.71, 8.12], [0.15, 7.35, 4.35], [5.93, 3.89, 4.27], [9.83, 7.35, 2.14], [3.94, 6.87, 2.48], [10.08, 5.47, 0.26], [2.49, 9.38, 10.65], [1.78, 2.87, 9.83], [10.85, 9.59, 0.74], [10.65, 0.97, 8.86], [4.53, 8.44, 4.48], [1.18, 0.74, 10.89], [6.97, 0.71, 6.09], [6.8, 7.62, 5.41], [8.61, 0.02, 4.11], [8.42, 7.8, 0.24], [3.98, 2.4, 4.28], [8.84, 9.99, 10.14], [0.07, 2.84, 3.47], [8.71, 1.75, 2.24], [10.3, 9.44, 5.56], [5.59, 2.58, 6.24], [3.7, 4.58, 3.29], [0.93, 10.79, 6.99], [0.66, 9.61, 9.21], [4.64, 0.24, 5.37], [7.92, 5.75, 3.91], [7.27, 10.75, 8.38], [8.6, 10.05, 1.71], [6.32, 10.76, 2.05], [9.75, 4.47, 7.19], [5.25, 6.16, 4.51], [5.07, 2.58, 1.94], [9.53, 1.23, 0.03], [9.51, 4.45, 2.51], [7.9, 9.47, 6.23], [2.49, 0.71, 8.82], [5.24, 6.96, 7.0], [0.62, 7.41, 0.14], [10.84, 0.82, 2.18], [6.43, 9.88, 4.33], [3.78, 4.72, 0.83], [6.12, 4.11, 0.16], [2.93, 1.49, 6.34], [10.86, 3.11, 0.91], [7.86, 5.7, 1.25], [1.86, 3.85, 4.6], [6.39, 1.54, 3.78], [8.71, 8.4, 4.08]], "Si": [[3.94, 0.42, 0.63], [3.05, 7.01, 0.29], [2.83, 9.4, 7.95], [10.79, 0.75, 4.71], [7.29, 3.55, 2.34], [10.38, 4.91, 4.74]], "Zr": [[9.27, 7.0, 6.54], [1.21, 5.48, 2.31], [7.07, 8.15, 8.64], [2.4, 2.47, 1.85], [8.22, 2.35, 8.22], [6.63, 7.9, 2.5], [8.04, 5.36, 9.4], [3.77, 4.56, 6.15], [8.57, 2.83, 4.92], [0.59, 2.67, 6.72], [6.9, 4.96, 6.6], [4.32, 5.39, 9.15], [2.18, 9.5, 4.96], [6.68, 1.3, 10.81]]}}, "density": {"method": "The volume that VASP's r²SCAN gave after the learned potential's quench.", "known_error": "Against 31 measured amorphous metals it was 3% high on average, and its root-mean-square error in a change was 9%.", "g_per_cm3": 7.4}}